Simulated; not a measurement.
{"formula": "RuBrCl6", "space_group": "C2/c", "property": "band gap", "method": {"name": "HSE06, without phonons or spin–orbit coupling", "program": "dft", "known_error": "In our one test on a magnet of a 4d or 5d metal HSE06's gap was about 2 eV wider than the measured one, and in 44 magnetic insulators of 3d metals it missed by 0.7 eV on average."}, "notes": ["Whether the gap is direct is judged in the zone of the magnetic cell, which is twice as large as the crystal's primitive cell and folds its bands.", "The remaining notes are on the crystal's structure and ground state.", "r²SCAN+rVV10 can choose the wrong magnetic order, or give one to a crystal that really has none."], "caution": "The crystal's structure or ground state is in some doubt; see the notes after the results.", "values": {"band_gap_eV": 1.51, "gap_type": "direct", "least_direct_gap_eV": 1.51}, "structure": {"cell": {"a": 9.822, "b": 8.967, "c": 10.231, "beta": 101.3}, "sites": [["Ru", "4c", 0.25, 0.25, 0], ["Br", "4e", 0, 0.5026, 0.25], ["Cl", "8f", 0.0376, 0.1836, 0.0381], ["Cl", "8f", 0.1706, 0.4984, 0.9517], ["Cl", "8f", 0.1843, 0.1787, 0.7845]], "relaxed_in": "r²SCAN+rVV10", "starting_structure": "a calculated one from the Alexandria database"}, "ground_state": {"method": "r²SCAN+rVV10", "program": "dft", "energy_above_hull_meV_per_atom": 42, "band_gap_eV": 0.76, "magnetic_order": "antiferromagnetic"}, "notes_on_the_results": {"notes": ["The remaining notes are on the crystal's structure and ground state.", "The ground state leaves out spin–orbit coupling, which is strong on Ru, and can change or remove the moments, and with them the order and any gap."]}, "run_times": {"this_property": ["HSE06 single point with band energies (32 atoms, 8 k-points, bands at 7 k-points, spin-polarised): 66 s on 32 vCPUs (Intel Xeon)."]}}